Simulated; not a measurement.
{"step": "SiF3N(CH3)2* → N(CH3)2* + SiF3*", "face": "C54-TiSi₂(111)", "about": "Part of a network of reactions for the thermal atomic layer deposition of TiSi2 on itself. The slab was cut from the crystal at rev-vdW-DF2's lattice (a = 4.805, b = 8.267, c = 8.541 Å), and is 6.9 Å thick, with its lowest 42% of atoms held and Si outermost. In rev-vdW-DF2 it had the lowest surface energy of 26 endings of 9 low-index faces that aren't polar, each in its smallest cell, at chemical potentials midway between those of the film's equilibria with its two neighbouring solids. In rev-vdW-DF2's tests of this slab with Cl, CO and an adatom, a finer k-mesh than the energies' moved an energy of adsorption by up to 0.01 eV (1.1%), a wider cell (where the site was the same) by 0.006 eV (0.5%), and more held layers by 0.04 eV (3.5%), where the percentages are of those energies' mean size. The film is taken to be this form of the crystal, though it may grow in another, or be amorphous.", "method": "Plane-wave PAW DFT in our DFT code. rev-vdW-DF2 made the structures and vibrations, from starts that learned potentials proposed, and r²SCAN+rVV10, optB88-vdW and RPBE are single points on those structures. optB88-vdW is close kin to rev-vdW-DF2, so their agreement shows little, and RPBE has no dispersion, so it binds large fragments too weakly. A star marks what is adsorbed. Each fragment is alone in its cell on a clean face, where a film that grows is crowded and rough. Energies are electronic, with no zero-point energy unless they say so. The slab is Ti24Si48, with its lowest 30 atoms held, in a cell of 1.36 nm² by 25 Å, with a dipole correction. Its k-mesh is 2×2 shifted for structures and 3×3 for energies, which are extrapolated from a Gaussian smearing of 0.2 eV. Each energy had a search for lower electronic states. rev-vdW-DF2's also tested for a magnet, and the other methods have spin only where it found one. Wavenumbers are with the slab held still, so by the reduced mass the stretch of a bond to one of its atoms is too low, by up to about half where that atom is much the lighter. Reactants and products are each at their lowest found, and apart, from runs that aren't among those timed here. For a metal complex that any cycle doses, a whole silane, H2, O2, O3 and N2O, that is only among the forms in which it lands from the gas. Free molecules and solids were relaxed in rev-vdW-DF2 too, in cells and meshes of their own, and each method has one cutoff for them and the slab. Atoms count as bonded within 1.22 times the sum of their covalent radii plus 0.1 Å, and hollows of different stacking aren't told apart.", "search": "The learned potential PET-MAD began 18 scans and 40 guesses with the bonds half made, and refined the lowest. Another learned potential climbed from 32 copies of the lowest tops. DFT tried 2 of the lowest paths, and a lower one may exist. Moves between sites and conformers are taken to be faster than the step. One calculator jumped between all these structures, which is the likely cause of any warning on its trajectory's energy.", "known_errors": ["Against 15 barriers of small molecules on Ru, Rh, Ir and NiAl, derived from measurements (three are those of functionals that match molecular beams, one of them RPBE), the mean absolute error was 0.41 eV (46% of the mean size) in rev-vdW-DF2, 0.50 (55%) in r²SCAN+rVV10, 0.35 (39%) in optB88-vdW and 0.16 (18%) in RPBE. On average rev-vdW-DF2 put the 7 from the gas 0.56 eV (77%) too low, the 5 splittings on the surface 0.29 eV (31%) too low and the 3 recombinations 0.28 eV (22%) too high. In rev-vdW-DF2, 29 differences between them of over 0.2 eV (0.87 on average) were 58% off, and 86% had the right sign. So rev-vdW-DF2 missed our pass mark (0.2 eV and 25%, with differences under 50% off and 85% right in sign). RPBE met it. Trends between faces are barely tested. No measured case had a halogen, a precursor or a large ligand, or was on Mo or a silicide.", "A random 162 steps were searched again on PET-MAD alone, about three times as hard and from another seed. In rev-vdW-DF2 its top was over 0.1 eV lower (about 14% of a typical barrier) in 24, and that much higher in 11. Only 10 of the lower ones were converged saddles that lead to the products, and those were at most 0.5 eV lower.", "As a test of the program alone, VASP made r²SCAN+rVV10 single points on the same structures for 1099 steps of smaller fragments without spin. Its barriers differed from our DFT code's by a mean 0.004 eV (0.6% of their mean size), and by at most 0.03."], "outcome": "The top is a saddle that was converged on DFT's forces, with a negative curvature along its mode. DFT relaxations from its two sides gave the structures before and after it. Those could stop at 0.05 eV/Å, so either may be a shelf and no true minimum. It's the highest point of a path of several stages, not all of which DFT followed.", "top_above_the_reactants_eV": {"rev-vdW-DF2": 0.62, "r²SCAN+rVV10": 0.7, "optB88-vdW": 0.65, "RPBE": 0.93, "range": "0.31 eV, 43% of their mean size (0.08 eV without RPBE)"}, "top_above_the_free_molecule_eV": {"rev-vdW-DF2": 0.1, "r²SCAN+rVV10": 0.16, "optB88-vdW": 0.03, "RPBE": 1.16, "range": "1.13 eV, 312% of their mean size (0.13 eV without RPBE)", "signs": "too near zero to tell"}, "reaction_energy_eV": {"rev-vdW-DF2": -0.31, "r²SCAN+rVV10": -0.26, "optB88-vdW": -0.21, "RPBE": 0.04, "range": "0.35 eV, 171% of their mean size (0.10 eV without RPBE)", "signs": "differ, but only by RPBE's"}, "rates": {"about": "By transition-state theory, at kT/h over the highest in free energy of the top and the two sides, with no tunnelling, diffusion or count of equivalent paths. Where two fragments meet, a constant is per site, and is to be multiplied by both coverages. The adsorbate's atoms vibrate harmonically on a rigid slab, with imaginary modes and those under 50 cm⁻¹ raised to that, which understates the entropy of what is loosely bound.", "°C": [200, 300, 400], "forward": {"rev-vdW-DF2_zero_point_change_to_the_top_eV": -0.04, "rev-vdW-DF2_prefactor_over_the_top_at_300_°C_per_s": "3.7e+11", "log10_rate_constant_per_s": {"rev-vdW-DF2": [5.4, 6.5, 7.3], "r²SCAN+rVV10": [4.5, 5.7, 6.6], "optB88-vdW": [5.1, 6.2, 7.0], "RPBE": [2.1, 3.7, 4.9], "range": [3.3, 2.8, 2.4], "range_without_RPBE": [0.9, 0.8, 0.7]}}, "backward": {"rev-vdW-DF2_zero_point_change_to_the_top_eV": -0.01, "rev-vdW-DF2_prefactor_over_the_top_at_300_°C_per_s": "2.6e+12", "log10_rate_constant_per_s": {"rev-vdW-DF2": [2.6, 4.3, 5.5], "r²SCAN+rVV10": [2.2, 4.0, 5.2], "optB88-vdW": [3.3, 4.9, 6.0], "RPBE": [3.0, 4.7, 5.8], "range": [1.1, 0.9, 0.8], "range_without_RPBE": [1.1, 0.9, 0.8]}}, "from_the_gas": {"about": "Of an ideal gas that is trapped at every collision, and then either leaves or takes this step, on 15 sites a nm².", "collisions_per_site_and_s_at_10_Pa": [7100.0, 6500.0, 6000.0], "log10_chance_per_collision": {"rev-vdW-DF2": [-6.4, -6.1, -5.8], "r²SCAN+rVV10": [-7.0, -6.6, -6.2], "optB88-vdW": [-5.6, -5.4, -5.3], "RPBE": [-17.6, -15.3, -13.7], "range": [12.0, 9.9, 8.4], "range_without_RPBE": [1.4, 1.2, 0.9]}}}, "in_rev-vdW-DF2": {"apart": {"SiF3N(CH3)2*": "no bond to the slab", "N(CH3)2*": "N to 1 Si and 1 Ti", "SiF3*": "Si to 1 Si and 1 Ti"}, "along_the_path": {"before": {"eV_against_the_top_on_the_structures_mesh": -0.05, "parting_N5–Si10_Å": 2.0, "bonded": "N to 1 Si; Si to 1 Si"}, "top": {"eV_against_the_top_on_the_structures_mesh": 0.0, "parting_N5–Si10_Å": 2.46, "bonded": "N to 1 Si; Si to 1 Si"}, "after": {"eV_against_the_top_on_the_structures_mesh": -0.01, "parting_N5–Si10_Å": 2.78, "bonded": "N to 1 Si; Si to 1 Si"}}, "at_the_top": {"bonds_to_the_slab_Å": {"N5–Si(s)": [1.8], "Si10–Si(s)": [2.39]}, "own_bonds_Å": {"C1–N5": 1.46, "N5–C6": 1.46, "Si10–F11": 1.61, "Si10–F12": 1.62, "Si10–F13": 1.61}, "bader_charge_e": -0.97, "bader_charges_e": {"C1": 0.33, "N5": -1.39, "C6": 0.33, "Si10": 2.28, "F11": -0.86, "F12": -0.89, "F13": -0.85}, "work_function_eV": {"clean": 4.68, "with_it": 4.78}, "largest_move_of_a_slab_atom_Å": 0.73, "wavenumbers_cm-1": "16i 37 51 64 80 135 153 172 177 197 231 269 272 290 314 352 423 515 756 810 869 919 1035 1063 1110 1137 1224 1386 1409 1411 1425 1427 1446 2867 2878 2952 2955 3006 3009", "structure_Å": "C1 0.00 0.00 2.50; H2 -0.01 0.15 3.59; H3 0.55 0.84 2.04; H4 0.55 -0.94 2.27; N5 -1.37 -0.07 1.99; C6 -2.15 -1.11 2.65; H7 -1.73 -2.11 2.46; H8 -2.15 -0.94 3.74; H9 -3.19 -1.09 2.30; Si10 -2.28 2.22 1.93; F11 -1.03 2.63 2.85; F12 -2.95 3.67 1.65; F13 -3.41 1.60 2.90; Si(s) -1.86 0.48 0.34"}}, "notes": ["SiF3N(CH3)2* is taken as it lands from the gas, with no full bond from its Si to the slab. A form with one may be much lower, and may be the one in which it lands on another face.", "In RPBE the reactant lies above the free molecule at this structure, so that method's rates here mean little."], "run_times": ["a search for a fragment's poses with the learned potential PET-MAD (85 atoms): 740 s on 16 vCPUs (AMD EPYC).", "a search for a step's saddles with the learned potential PET-MAD (85 atoms): 1,283 s on 16 vCPUs (Intel Xeon).", "rev-vdW-DF2 search for a saddle and its ends in our DFT code, with the learned potential PET-MAD choosing the steps, 2 runs (85 atoms): 1,142 to 1,550 s each on 16 vCPUs (Intel Xeon).", "rev-vdW-DF2 relaxation of a slab in our DFT code (72 atoms): 25 s on 16 vCPUs (AMD EPYC).", "rev-vdW-DF2 single point on a slab in our DFT code, with a search for lower electronic states, 3 runs (72 to 85 atoms): 14 to 272 s each on 16 vCPUs (AMD EPYC).", "r²SCAN+rVV10 single point on a slab in our DFT code, with a search for lower electronic states, 2 runs (72 to 85 atoms): 85 to 235 s each on 16 vCPUs (AMD EPYC, Intel Xeon).", "optB88-vdW single point on a slab in our DFT code, with a search for lower electronic states, 2 runs (72 to 85 atoms): 27 to 43 s each on 16 vCPUs (AMD EPYC).", "RPBE single point on a slab in our DFT code, with a search for lower electronic states, 2 runs (72 to 85 atoms): 19 to 51 s each on 16 vCPUs (AMD EPYC, Intel Xeon).", "searches for saddles and their ends with a learned potential, and not DFT (85 atoms): 29 s on one shared H100.", "rev-vdW-DF2 force constants of an adsorbate by finite differences in our DFT code, 3 runs (85 atoms): 294 to 489 s each on 16 vCPUs (AMD EPYC)."]}